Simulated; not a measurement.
{"formula": "AuGa4S7", "space_group": "Pmn2_1", "property": "refractive index and optical absorption", "method": {"name": "r²SCAN+rVV10 by independent particles, moved to HSE06's gap, without excitons, local fields, phonons or spin–orbit coupling", "program": "dft", "known_error": "We have no test on magnets, and in our tests on 54 other crystals with direct gaps over 1.2 eV, it missed the refractive index measured below the gap by 3% on average."}, "notes": ["The onsets share the error of HSE06's gap. We have no test on such magnets, and in our tests on 44 magnetic insulators of 3d metals HSE06 missed the measured gap by 0.7 eV on average.", "The remaining notes are on the crystal's structure and ground state.", "r²SCAN+rVV10 can choose the wrong magnetic order, or give one to a crystal that really has none."], "caution": "Some of these results are doubtful; see the notes after them.", "structure": {"cell": {"a": 14.37, "b": 6.581, "c": 6.122}, "sites": [["Au", "2a", 0, 0.1443, 0], ["Ga", "4b", 0.1284, 0.6692, 0.1243], ["Ga", "4b", 0.2453, 0.8288, 0.6], ["S", "2a", 0, 0.7921, 0.9485], ["S", "4b", 0.119, 0.6658, 0.4853], ["S", "4b", 0.1334, 0.3538, 0.9606], ["S", "4b", 0.244, 0.1607, 0.4784]], "relaxed_in": "r²SCAN+rVV10", "starting_structure": "a calculated one from the Alexandria database"}, "values": {"refractive_index_at_long_wavelengths": 3.51, "electronic_permittivity": 14.0, "refractive_index_at_589_nm": 2.13, "refractive_index_at_589_nm_by_polarisation": {"along a": 1.67, "along b": 2.4, "along c": 2.31}, "birefringence_at_long_wavelengths": 2.881, "birefringence_at_589_nm": 0.726, "abbe_number": null, "onset_of_direct_absorption_at_1_per_μm_eV": 0.65, "onset_above_band_gap_eV": 0.03, "onset_of_direct_absorption_at_10_per_μm_eV": 0.76, "direct_absorption_at_589_nm_per_μm": 9.1, "efficiency_of_an_ideal_solar_cell_0.5_μm_thick_by_direct_absorption_percent": 19.5}, "ground_state": {"method": "r²SCAN+rVV10", "program": "dft", "energy_above_hull_meV_per_atom": 133, "magnetic_order": "antiferromagnetic"}, "notes_on_the_results": {"notes": ["Every transition is moved up by 0.46 eV, which makes the least direct gap 0.64 eV, as in HSE06. That is also its band gap, to within 0.02 eV.", "The transition across r²SCAN+rVV10's least direct gap is forbidden or nearly so: its Kane energy 2|p|²/m is under 0.01 eV. No transition at that point up to 3.0 eV higher has a mean Kane energy of 1 eV.", "Some polarisation reaches 1 per μm at 0.64 eV, and at 0.73 eV all of them do, a spread of 0.09 eV. By axis, it is first reached at 0.64 eV along a, 0.68 eV along b and 0.73 eV along c.", "Up to 8 eV, the mean ε₂, smoothed by 0.1 eV, has peaks of 30 at 0.8 eV and 8.1 at 6.9 eV.", "Light of 589 nm lies above the direct gap, so the index there is the real part of a complex one, which we haven't tested and which can change fast with the wavelength. The mean index rises by 0.0592 from 656 to 486 nm, for an Abbe number of 19.1, which doesn't count, since the crystal absorbs at or near those wavelengths.", "The mean indices, the absorption, its onsets and the efficiency are from n and k averaged over the three principal polarisations, whose permittivities are the eigenvalues of the complex tensor. The electronic permittivity is the mean of those eigenvalues in the static limit, and so needn't be the mean index squared. At 589 nm the three polarisations have indices of 1.67, 2.31 and 2.40, and coefficients 4πk/λ of 25, 0.69 and 1.8 per μm. Where the polarisations differ much, a real film or powder can be far from their mean, depending on its grains' size and orientation.", "Sunlight (AM1.5G) offers 61.6 mA/cm² above the band gap of 0.62 eV, of which a film 500 nm thick on a mirror, with no reflection at its front, absorbs 60.8. With only the radiative loss of a perfect absorber with that gap, a film's efficiency would be 19.5%. That is as uncertain as the absorption near the edge.", "The shift exceeds the gap that it corrects, so the strength of the absorption near the edge is uncertain. Where that absorption is strong, the index is uncertain too, even at long wavelengths. In a magnet one shift for all transitions is crude, and those within an ion's own shell, which colour many such crystals, are missing. If p, d or f levels of Au form a band edge, spin–orbit coupling mixes them, which can brighten a weak or forbidden transition, though not one that parity forbids, and can shrink the spread between polarisations.", "The order of its spins splits polarisations that the given structure makes alike, so the spread of the onsets is unsure, and the birefringence may owe something to that order.", "The remaining notes are on the crystal's structure and ground state.", "The ground state's band edges weren't searched for again with spin–orbit coupling, so its gap with that may be too wide.", "In r²SCAN+rVV10, a gap as narrow as this crystal's is often half the real one, or less."]}, "run_times": {"this_property": ["HSE06 single point with band energies, 2 runs (48 atoms, 9 k-points, spin-polarised): 2.5 min (bands at 3 k-points) and 4.5 min (bands at 7 k-points) on 32 vCPUs (AMD EPYC).", "r²SCAN+rVV10 single point with independent-particle optics (48 atoms, 84 k-points, 437 bands, k·p interpolation between the k-points, spin-polarised): 12 min on 16 vCPUs (AMD EPYC).", "r²SCAN+rVV10 single point with independent-particle optics (48 atoms, 84 k-points, 1 k-point for the optics, 59 empty bands, spin-polarised): 9.4 min on 16 vCPUs (AMD EPYC).", "Together these used 9.5 vCPU-hours."]}}